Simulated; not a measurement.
{"formula": "SrAu2Ga5", "space_group": "C2/m", "property": "Mössbauer parameters", "of": {"nucleus": "197Au"}, "method": {"name": "r²SCAN", "program": "dft", "known_error": "Those of linear gold(I) were 11 to 38% too small, and those of square-planar gold(III) up to 1.9 mm/s off, most of all where the measured one is near zero."}, "notes": ["Spin–orbit coupling is left out, which can move the gradients at and beside Au. In our tests it moved some heavy elements' by next to nothing, and Bi's in Bi₂Se₃ by over half.", "The line was fitted to shifts from −1.47 to +2.45 mm/s, so one outside that range may be further off."], "structure": {"cell": {"a": 10.793, "b": 7.336, "c": 4.314, "beta": 109.94}, "sites": [["Sr", "2a", 0, 0, 0], ["Au", "4i", 0.2491, 0, 0.7002], ["Ga", "2b", 0, 0.5, 0], ["Ga", "8j", 0.1375, 0.3131, 0.6626]], "relaxed_in": "r²SCAN", "starting_structure": "a calculated one from the Alexandria database"}, "values": {"sites": {"Au": {"isomer_shift_mm_per_s": null, "quadrupole_splitting_mm_per_s": 1.16, "Vzz_1e21_V_per_m2": 10.9, "asymmetry": 0.26, "Vzz_axis": "at 46° to its shortest bond (to Ga)"}}}, "ground_state": {"method": "r²SCAN", "program": "dft", "energy_above_hull_meV_per_atom": 68, "magnetic_order": "none"}, "notes_on_the_results": {"notes": ["The parameters are for atoms at rest. Velocities are for the γ ray of 77.3 keV. The splitting has the sign of eQVzz, for the ground level's tabulated quadrupole moment Q of +547 mb (Stone, IAEA, INDC(NDS)-0833, 2021).", "At Au the isomer shift comes out as +4.09 mm/s.", "By Löwdin's projections in the DFT code, Au's d orbitals hold 9.55 electrons, and dxy + dx²−y² − (dxz + dyz)/2 − dz² is −0.04, with z along the axis of Vzz. These counts move charge from anions to cations, so they compare only between sites with like neighbours, and to about 0.03 electron. A positive imbalance makes Vzz more positive, but uneven p orbitals, which aren't counted, often outweigh it.", "The isomer shift is against a source in Pt, from the density at the nucleus by a straight line that is fitted to the measured shifts of 12 sites. It misses those by nearly a fifth of their range, so the shift isn't given as a value."]}, "run_times": {"this_property": ["r²SCAN single point with electric field gradients (8 atoms, 2,560 k-points): 40 s on 16 vCPUs (Intel Xeon).", "r²SCAN single point with electric field gradients on a coarser k-mesh as a check (8 atoms, 1,152 k-points): 2.2 min on 4 vCPUs (Intel Xeon).", "r²SCAN single point (8 atoms, 576 k-points): 27 s on 16 vCPUs (Intel Xeon).", "Together these used 27 vCPU-minutes."]}}